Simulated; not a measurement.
{"property": "adsorption energy", "adsorbate": "BuNH2", "adsorbate_name": "butylamine", "adsorbate_formula": "C4H11N", "surface": "bare α-MoO₃(010)", "series": ["Adsorption of ammonia and the primary amines, RNH2, on bare α-MoO₃(010), changing the group R", "Adsorption of butyl compounds, BuX, on bare α-MoO₃(010), changing the head group X", "Adsorption of BuNH2 on bare oxides, changing the oxide"], "definition": "The energy of the slab with one adsorbate, less those of the relaxed clean slab and the free adsorbate, so that a negative one means binding. It has no zero-point, thermal or spin–orbit term.", "method": "Plane-wave PAW DFT, with a dipole correction and Gaussian smearing of 0.01 eV, extrapolated to none. r²SCAN+rVV10 relaxed the slabs at a cutoff of 570 eV with a shifted 2×2 mesh. rev-vdW-DF2, RPBE-D3, HSE06-D3 and ωB97M-V are self-consistent single points on those structures, at 510 eV (570 for ωB97M-V). D3 is the dftd3 library's, with zero damping for RPBE and Becke–Johnson damping for HSE06. The free adsorbate is in a box, at Γ, relaxed from a conformer that the learned potential OrbMol chose. The DFT code's cutoffs are the middle of a smooth edge, and its single points have its search for lower electronic states. The slab's runs have no spin, and that with the adsorbate was tested for a magnetic state.", "slab": "The slab was cut from the bulk crystal, with one double layer of octahedra, of which the lower Mo and two in three of their O are held. Its cell has 54 O and 18 Mo, and one adsorbate on one side, which is 0.77 per nm².", "search": "The learned potential PET-MAD with D3 and another learned potential proposed poses from 240 starts and 48 further moves. DFT took a few steps in 10 trials, and went on to relax 4. The search was for the whole molecule, and didn't look for its reactions, whose products may lie much lower. Starts were put in contact, so a barrier may lie between the gas and a structure here.", "known_errors": "Against 25 measured energies of small molecules on bare MgO, TiO₂ and ZnO, r²SCAN+rVV10 passed our check. It missed them by 0.12 eV on average (20% of their mean), always binding too strongly, and changes between like cases by 0.08 eV (23%). The other methods' errors in the energies were 9% in rev-vdW-DF2, 17% in RPBE-D3, 24% in HSE06-D3 and 19% in ωB97M-V. In 76 adsorptions of molecules on silicon and, less often, its oxide and nitride, mostly weak ones, the mean differences from our values corrected to CCSD(T) were 8% (0.05 eV) for r²SCAN+rVV10, 10% for rev-vdW-DF2, 12% for ωB97M-V, 15% for RPBE-D3 and 17% for HSE06-D3. In 70 random cases, two searches that were at least as thorough as this one differed by over 0.05 eV in five (by up to 1.2 eV, or about 50%), and in a sixth only one of them found a minimum with the molecule whole. So a lower structure is missed in a few per cent or more. In 25 cases, 1.3 to 2 times the area moved the energy by 0.02 eV on average (1%), and 0.19 at most. In 27 cases on nine crystalline faces, a slab half as thick again moved it by 0.01 eV on average (1%) and 0.08 at most, but on rutile TiO₂(110) the thickness moved it by up to 0.3 eV (12%).", "notes": ["The face's indices are those of the setting Pbnm. The slab is one sheet, which is too thin for a step that removes Mo."], "adsorption_energy_eV": {"r²SCAN+rVV10": -0.65, "rev-vdW-DF2": -0.53, "RPBE-D3": -0.48, "HSE06-D3": -0.5, "ωB97M-V": -0.47}, "agreement": "The 5 functionals agree on the sign. They span 0.18 eV, or 28% of r²SCAN+rVV10's value.", "log10_of_the_desorption_rate_per_s": {"about": "Only an estimate, which takes the binding energy for the barrier. Its prefactor of 1e16 per second is assumed, and could be off by two or three powers of ten. Each 0.1 eV of error in the energy is about another, and r²SCAN+rVV10 mostly binds too strongly, so the true rate is probably higher, and may lie outside the range. A reaction may come first.", "150 °C": {"r²SCAN+rVV10": 8, "range_over_the_functionals": [8, 10]}, "300 °C": {"r²SCAN+rVV10": 10, "range_over_the_functionals": [10, 12]}}, "in_r²SCAN+rVV10": {"geometry": {"about": "A bond here is a distance within 0.4 Å of the sum of two covalent radii, or 0.3 Å with H.", "binding": "Its N is bonded to 1 Mo of the surface. It donates 2 hydrogen bonds.", "bonds_to_the_surface": {"adsorbate N (which had bonds to 1 C and 2 H) to surface Mo (which had bonds to 6 O)": {"ang": [2.29], "bond_index_ICOBI": [0.44]}}, "hydrogen_bonds_ang": [{"adsorbate N–H···O": 2.18}, {"adsorbate N–H···O": 2.27}], "height_of_its_lowest_N_over_the_outermost_O_ang": 0.3, "its_most_changed_bonds_free_and_adsorbed_ang": {"C–N": [[1.461, 1.488]]}, "angles_free_and_adsorbed_deg": {"at its bonded N": [[106.0, 109.8, 109.9], [106.0, 108.1, 108.8]]}, "largest_move_in_the_slab_but_for_H_ang": {"O": 1.14}, "shortest_distance_to_its_periodic_images_ang": 7.53}, "parts_of_the_energy_eV": {"straining_the_slab": 1.54, "straining_the_adsorbate": 0.06, "joining_the_two_in_those_shapes": -2.25}, "rVV10's_term_within_the_whole_eV": -0.34, "bader_charges_e": {"net_on_the_adsorbate's_atoms": 0.25, "at_its_closest_bonds_before_and_after": {"adsorbate N (which had bonds to 1 C and 2 H)": [-1.04, -1.08], "surface Mo (which had bonds to 6 O)": [2.8, 2.73]}}, "dipole_of_the_free_adsorbate_debye": 1.37, "shift_of_the_vacuum_level_on_adsorption_eV": -1.01, "other_relaxed_structures": [{"binding": "Its N is bonded to 1 Mo of the surface. It donates 1 hydrogen bond.", "closest_bonds": ["adsorbate N (which had bonds to 1 C and 2 H) to surface Mo (which had bonds to 6 O), 2.30 Å"], "energy_from_the_same_zero_eV": -0.64}, {"binding": "No atom of it is within bonding distance of the surface, and it has no ordinary hydrogen bond.", "energy_from_the_same_zero_eV": -0.48}], "structure": {"about": "In Å, from the slab's nearest atom, with z along the outward normal.", "cell_ang": [[11.036, 0.0, 0.0], [0.0, 11.71, 0.0], [0.0, 0.0, 27.0]], "adsorbate": ["C -1.44 -3.05 4.06", "C -2.28 -2.30 3.03", "C -1.63 -0.98 2.62", "C -2.46 -0.16 1.65", "N -2.70 -0.88 0.37", "H -0.45 -3.27 3.67", "H -1.32 -2.45 4.97", "H -1.91 -3.99 4.34", "H -2.41 -2.95 2.16", "H -3.28 -2.11 3.42", "H -0.65 -1.17 2.18", "H -1.46 -0.37 3.51", "H -3.44 0.08 2.07", "H -1.96 0.78 1.41", "H -1.81 -1.22 0.02", "H -3.26 -1.71 0.58"], "nearest_atoms_of_the_slab": ["O 0.00 0.00 0.00", "O -3.72 -3.87 0.07", "Mo -3.90 0.18 -1.26", "O -4.73 0.54 0.16", "O -1.86 -0.10 -2.08", "O -3.78 -1.95 -1.76", "O -0.03 -2.02 -1.83", "Mo -0.09 0.22 -1.67", "Mo -3.74 -3.71 -1.60", "O -0.10 -3.87 0.08", "Mo -0.05 -3.74 -1.58", "O -1.91 -4.00 -2.12", "O -3.60 1.81 -1.79", "O -3.70 3.83 0.06"]}}, "orbital_levels_from_the_vacuum_eV": {"about": "A thin slab's edges differ from a thick crystal's, and may be those of either face. An empty level within 1.2 eV of the vacuum is left out.", "r²SCAN+rVV10": {"clean_slab_over_the_whole_zone": {"highest_filled": -8.9, "lowest_empty": -6.58}, "free_adsorbate": {"highest_filled": -5.62}, "clean_slab_on_the_mesh": {"highest_filled": -9.01, "lowest_empty": -6.4}, "with_the_adsorbate_on_the_mesh": {"highest_filled": -8.0, "lowest_empty": -5.4, "shares_of_those_on_the_adsorbate": [0.01, 0.01]}}, "HSE06": {"clean_slab_over_the_whole_zone": {"highest_filled": -9.62, "lowest_empty": -6.35}, "free_adsorbate": {"highest_filled": -6.42}, "clean_slab_on_the_mesh": {"highest_filled": -9.74, "lowest_empty": -6.15}, "with_the_adsorbate_on_the_mesh": {"highest_filled": -8.73, "lowest_empty": -5.17, "shares_of_those_on_the_adsorbate": [0.03, 0.01]}}}, "runs_below": "They are those on the slab with its adsorbate, and any that ran out of memory. The references' had like inputs, and are left out with their warnings. The first steps were stopped after six on purpose, which the DFT code can call a failure.", "run_times": ["relaxations with a learned potential, and not DFT (88 atoms): 31 s on one shared H100.", "search for poses with the learned potential PET-MAD-S 1.6.0 and D3 (88 atoms): 1,225 s on 16 vCPUs (AMD EPYC).", "r²SCAN+rVV10 first steps from several poses in the DFT code, 3 runs (88 atoms): 563 to 1,208 s each on 8 vCPUs (AMD EPYC).", "r²SCAN+rVV10 relaxation, 4 runs (88 atoms): 53 to 1,514 s each on 8 vCPUs (AMD EPYC, Intel Xeon).", "r²SCAN+rVV10 single point, 3 runs (88 atoms): 817 to 930 s each on 8 vCPUs (AMD EPYC, Intel Xeon).", "rev-vdW-DF2 and RPBE single points (88 atoms): 151 s on 8 vCPUs (Intel Xeon).", "run in the DFT code that needed more memory, 2 runs: 613 to 3,519 s each on 8 vCPUs (AMD EPYC, Intel Xeon).", "HSE06 single point (88 atoms): 972 s on 16 vCPUs (Intel Xeon).", "ωB97M-V single point (88 atoms): 1,666 s on 16 vCPUs (AMD EPYC)."]}